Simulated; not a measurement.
{"formula": "LaPdZn2In", "space_group": "Imm2", "property": "electric field gradients and quadrupole couplings", "method": {"name": "r²SCAN", "program": "our DFT code", "known_error": "In our tests on 74 crystals, 83 quadrupole couplings of various elements lay typically 10% from the measured ones, and within 25% four times in five, though small ones can be far off."}, "notes": ["The gradients are for atoms at rest. Vzz is the tensor's principal value of largest size. A coupling is the size of eQVzz/h, for the isotope's tabulated quadrupole moment Q (Stone, IAEA, INDC(NDS)-0833, 2021). A site's number counts its element's sites in the structure's order.", "Spin–orbit coupling is left out, which can move the gradients at and beside In. In our tests it moved some heavy elements' by next to nothing, and Bi's in Bi₂Se₃ by over half.", "The gradient at Pd is what is left of large parts that cancel. In our repeats of gradients over 0.3 × 10²¹ V/m² that passed our other checks, our DFT code's and VASP's sizes differed by over a quarter at 3 of 36 sites of Pd and 12 of 55 of Pt."], "caution": "Some of these results are doubtful; see the notes after them.", "values": {"sites": {"La": {"Vzz_1e21_V_per_m2": 8.68, "asymmetry": 0.21, "isotope": "139La", "quadrupole_coupling_size_MHz": 43.2, "highest_NQR_line_MHz": 9.22}, "Pd": {"Vzz_1e21_V_per_m2": -6.08, "asymmetry": 0.2, "isotope": "105Pd", "quadrupole_coupling_size_MHz": 97.1, "highest_NQR_line_MHz": 28.9}, "Zn1": {"Vzz_1e21_V_per_m2": -2.76, "asymmetry": 0.75, "isotope": "67Zn", "quadrupole_coupling_size_MHz": 8.16, "highest_NQR_line_MHz": 2.25}, "Zn2": {"Vzz_1e21_V_per_m2": -2.32, "asymmetry": 0.99, "isotope": "67Zn", "quadrupole_coupling_size_MHz": 6.83, "highest_NQR_line_MHz": 1.81}, "In": {"Vzz_1e21_V_per_m2": -9.06, "asymmetry": 0.16, "Vzz_axis": "along c", "isotope": "115In", "quadrupole_coupling_size_MHz": 169, "highest_NQR_line_MHz": 28.1}}}, "structure": {"cell": {"a": 4.293, "b": 4.2, "c": 11.694}, "sites": [["La", "2a", 0, 0, 0], ["Pd", "2a", 0, 0, 0.3966], ["Zn", "2a", 0, 0, 0.6122], ["Zn", "2b", 0, 0.5, 0.7553], ["In", "2b", 0, 0.5, 0.2514]], "relaxed_in": "r²SCAN", "starting_structure": "a calculated one from the Alexandria database"}, "ground_state": {"method": "r²SCAN", "program": "our DFT code", "energy_above_hull_meV_per_atom": 66, "magnetic_order": "none"}, "notes_on_the_results": {"notes": ["By Löwdin's projections, In's p orbital along the axis of Vzz holds 0.99 electrons, and the two across it 0.93 each on average. These counts move charge from anions to cations, so they compare only between sites with like neighbours, and to about 0.03 electron. In our tests an imbalance of under 0.2 electron followed the gradient poorly.", "At La, Pd, Zn1 and Zn2, a coarser mesh of k-points may change the gradient by up to a quarter, or by 0.04 × 10²¹ V/m² where it is small.", "Where the asymmetry is near 1, Vzz's sign and axis say little."]}, "run_times": {"this_property": ["Our DFT code, r²SCAN single point with electric field gradients (5 atoms, 3,840 k-points): 42 s on 16 vCPUs (Intel Xeon).", "Our DFT code, r²SCAN single point with electric field gradients (5 atoms, 1,920 k-points): 33 s on 4 vCPUs (AMD EPYC).", "Our DFT code, r²SCAN single point (5 atoms, 864 k-points): 24 s on 4 vCPUs (AMD EPYC).", "Together these used 15 vCPU-minutes."]}}